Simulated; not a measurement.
{"formula": "BaCaAg", "space_group": "P2_1/c", "property": "electric field gradients and quadrupole couplings", "method": {"name": "r²SCAN", "program": "dft", "known_error": "In our tests on 74 crystals, 83 quadrupole couplings of various elements lay typically 10% from the measured ones, and within 25% four times in five, though small ones can be far off."}, "notes": ["The gradients are for atoms at rest. Vzz is the tensor's principal value of largest size. A coupling is the size of eQVzz/h, for the isotope's tabulated quadrupole moment Q (Stone, IAEA, INDC(NDS)-0833, 2021)."], "caution": "Some of these results are doubtful; see the notes after them.", "values": {"sites": {"Ba": {"Vzz_1e21_V_per_m2": 4.42, "asymmetry": 0.82, "Vzz_axis": "at 81° to its shortest bond (to Ag)", "isotope": "137Ba", "quadrupole_coupling_size_MHz": 25.2, "highest_NQR_line_MHz": 13.9}, "Ca": {"Vzz_1e21_V_per_m2": 1.59, "asymmetry": 0.29, "isotope": "43Ca", "quadrupole_coupling_size_MHz": 1.57, "highest_NQR_line_MHz": 0.333}, "Ag": {"Vzz_1e21_V_per_m2": -5.31, "asymmetry": 0.89}}}, "structure": {"cell": {"a": 8.197, "b": 6.869, "c": 8.582, "beta": 108.82}, "sites": [["Ba", "4e", 0.1428, 0.1231, 0.3614], ["Ca", "4e", 0.4231, 0.6497, 0.3061], ["Ag", "4e", 0.1774, 0.5954, 0.5197]], "relaxed_in": "r²SCAN", "starting_structure": "a calculated one from the Alexandria database"}, "ground_state": {"method": "r²SCAN", "program": "dft", "energy_above_hull_meV_per_atom": 32, "magnetic_order": "none"}, "notes_on_the_results": {"notes": ["At Ca and Ag, a coarser mesh of k-points may change the gradient by up to a quarter, or by 0.04 × 10²¹ V/m² where it is small.", "Where the asymmetry is near 1, Vzz's sign and axis say little.", "The remaining notes are on the crystal's structure and ground state.", "No moments are counted, by the atomic spheres and the net moment, but the run that gives the ground state's energy is spin-polarised, which the real crystal may not be. Its spin density's absolute value adds up to 0.17 μB per atom. Other results here may be for a state without spin."]}, "run_times": {"this_property": ["r²SCAN single point with electric field gradients, 2 runs (12 atoms): 15 s (200 k-points) and 30 s (420 k-points) on 16 vCPUs (AMD EPYC)."]}}